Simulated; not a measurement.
{"formula": "Ca2MgPd5Zn2", "space_group": "P4/mbm", "property": "optical response and colour of a metal", "method": {"name": "r²SCAN", "program": "dft", "known_error": "In our tests on 21 metals, its reflectance near 633 nm missed the measured one by 4 percentage points in the median, but by 19 to 28 in copper, TiN and AuAl₂, and in an earlier test by 38 in VN."}, "notes": ["The spectrum is that of independent particles, without local fields or spin–orbit coupling. The free electrons' damping isn't calculated, but taken as 0.1 eV. The transitions between bands are smeared by 0.1 eV, and their lifetimes, which would smooth peaks and dips, are left out.", "A reflectance is a flat surface's at normal incidence, and the colour is that of its mirror reflection in daylight. They and ε are means over polarisations. The film is free-standing and has that mean ε, and the sunlight is AM1.5G. The sphere is far smaller than the wavelength, and a value for a range is a mean over photon energy. The dip is the lowest clear local minimum from 390 to 750 nm, and its place is only rough.", "The lowest plasmon is taken as the first energy at which ε₁ rises through zero with an ε₂ under 2, or under 5 if that zero is sharp. The strongest peak of energy loss can lie far higher. Over 8 eV ε₁ often grazes zero, so the plasmon can be many eV wide, and another zero could have counted. Its energy hasn't been tested against measurement."], "values": {"unscreened_plasma_energy_of_free_electrons_eV": 4.45, "least_unscreened_plasma_energy_over_polarisations_eV": 3.67, "polarisation_of_plasmon_and_onset": "along c", "lowest_plasmon_eV": 8.17, "interband_onset_eV": null, "reflectance_percent": {"450 nm": 57, "550 nm": 54, "633 nm": 63, "650 nm": 64}, "permittivity_at_633_nm": {"ε1": -8.7, "ε2": 12}, "dip_in_reflectance": {"wavelength_nm": 520, "reflectance_percent": 52}, "interband_ε2": {"0.5 eV": 50, "0.75 eV": 46, "1 eV": 31, "1.25 eV": 24, "1.5 eV": 19, "2 eV": 12, "3 eV": 7.0, "5 eV": 4.8}, "plasmonic_quality_−ε1/ε2_at_633_nm": 0.7, "colour_CIELAB": {"L*": 80, "a*": 6, "b*": 0, "C*": 6}, "sunlight_absorbed_by_an_opaque_piece_percent": 35, "daylight_through_a_10_nm_film_percent": 36, "width_of_hyperbolic_range_eV": 0.0, "absorption_of_a_small_sphere_in_water_um2_per_um3": {"400 to 700 nm": 25, "700 to 1350 nm": 5.1}, "mean_interband_ε2_from_800_to_2500_nm": 33}, "structure": {"cell": {"a": 9.806, "c": 3.664}, "sites": [["Ca", "4g", 0.1749, 0.6749, 0], ["Mg", "2a", 0, 0, 0], ["Pd", "2c", 0, 0.5, 0.5], ["Pd", "8j", 0.0663, 0.2048, 0.5], ["Zn", "4g", 0.3765, 0.8765, 0]], "relaxed_in": "r²SCAN", "starting_structure": "a calculated one from the Alexandria database"}, "ground_state": {"method": "r²SCAN", "program": "dft", "energy_above_hull_meV_per_atom": 58, "magnetic_order": "none"}, "notes_on_the_results": {"notes": ["The free electrons' plasma energy is 4.45 eV (3.7 across c and 5.7 along c). The plasmon is given for light polarised along c, where the crystal conducts best. That polarisation's ε₁ first rises through zero at 4.88 eV, but with an ε₂ of 4.5 that is too damped to count as a plasmon. With such a loss a zero counts only if its width is under a fifth of its energy, and this one's width is more than that energy. The lowest zero that is sharp, or has little loss, is the plasmon at 8.17 eV. By axis, the lowest plasmons are: 7.94 eV across c and none under 8 eV (a zero at 4.88 eV is too damped) along c.", "For light polarised along c, the ε₂ of the transitions between bands is already over 1 at 0.3 eV, the lowest energy that is looked at, so no onset is given. A clear window, in which it stays under 1 just above the plasmon, is looked for only where the plasmon lies under 5 eV.", "At 633 nm, depending on the polarisation, it reflects 60% across c and 69% along c, a contrast of 10 points by the unrounded values.", "The absorption of a small sphere of it in water has no strong, clear peak between 0.5 and 5 eV, but rises to 84 μm² per μm³ by 5 eV. The sphere's plasmon needs ε₁ near −3.5 and a small ε₂.", "From 4.88 eV to 5.08 eV, ε₁ is negative for one polarisation and positive for another. But to count as hyperbolic it has to be larger in size than ε₂ in both, and no such range is 0.05 eV wide. Within that stretch it comes nearest at 5.00 eV, where ε is −1.3 + 4.8i across c and 0.12 + 4.8i along c."]}, "run_times": {"this_property": ["r²SCAN single point with independent-particle optics (20 atoms, 192 k-points, 96-point k-mesh for the optics, 321 bands, k·p interpolation between the k-points): 8.5 min on 4 vCPUs (Intel Xeon)."]}}